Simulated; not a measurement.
{"formula": "Au5SiSb", "space_group": "P4/mmm", "property": "plasma frequency and Fermi velocity", "method": {"name": "r²SCAN", "program": "The DFT code and BoltzTraP2 26.3.1", "known_error": "In our tests on 28 metals, its plasma frequencies missed the measured ones by 13% in the median and were mostly too high, most of all in the magnets Fe and FeSn, at 1.7 and 2.6 times the measured."}, "notes": ["BoltzTraP2 interpolated the bands from 360 irreducible k-points. The sums over the Fermi surface are at 300 K, without spin–orbit coupling. The plasma frequency is Drude's, unscreened. All electrons are taken to have one mean free path λ, which isn't calculated. Correlations that make electrons heavier are left out."], "structure": {"cell": {"a": 4.328, "c": 7.029}, "sites": [["Au", "1a", 0, 0, 0], ["Au", "4i", 0, 0.5, 0.2985], ["Si", "1b", 0, 0, 0.5], ["Sb", "1c", 0.5, 0.5, 0]], "relaxed_in": "r²SCAN", "starting_structure": "a calculated one from the Alexandria database"}, "values": {"plasma_frequency_eV": 5.45, "rms_fermi_velocity_1e5_m_per_s": 9.44, "resistivity_times_mean_free_path_1e-16_ohm_m2": 16.3, "lowest_plasma_frequency_eV": 3.76, "highest_plasma_frequency_eV": 6.12, "resistivity_times_mean_free_path_along_best_axis_1e-16_ohm_m2": 13.3, "resistivity_times_mean_free_path_along_worst_axis_1e-16_ohm_m2": 30.2}, "ground_state": {"method": "r²SCAN", "program": "dft", "energy_above_hull_meV_per_atom": 83, "magnetic_order": "none"}, "notes_on_the_results": {"notes": ["The plasma frequency is 6.12 eV in the ab plane and 3.76 along c, with a root mean square of 5.45. On their own k-mesh, these sums have 0.24 states per eV and atom at the Fermi level.", "The resistivity times λ is 13.3 × 10⁻¹⁶ Ω m² in the ab plane and 30.2 along c, with a harmonic mean of 16.3."]}, "run_times": {"this_property": ["r²SCAN single point with band energies, 2 runs (7 atoms, 384 k-points): 13 s (bands at 72 k-points) and 16 s (bands at 160 k-points) on 4 vCPUs (AMD EPYC).", "r²SCAN single point with band energies, 3 runs (7 atoms, 384 k-points): from 7 s to 10 s (both of those: bands at 320 k-points) on 16 vCPUs, summing to 26 s.", "BoltzTraP2, band interpolation and Boltzmann transport, 3 runs (7 atoms): from 8 s (4 bands, 72 irreducible k-points) to 10 s (4 bands, 160 irreducible k-points) on 4 vCPUs (AMD EPYC), summing to 27 s.", "Together these used 11 vCPU-minutes."]}}